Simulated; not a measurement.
{"formula": "Li5US5", "space_group": "C2/m", "property": "Bader charges", "method": {"name": "r²SCAN, with Bader's analysis of the density", "program": "our DFT code", "known_error": "In our tests on over 100 crystals, our DFT code's and VASP's mean charges of an element differed by 0.01 e in the median, and by about 0.3 e at most, in perchlorates, where our DFT code's match a calculation with all the electrons."}, "notes": ["Sites are numbered by element in the order of the structure's list, and are given only where an element's atoms differ by 0.05 e or more.", "A Bader charge is not an oxidation state: in a salt it's usually smaller, and in an alloy it also counts how the atoms share the space.", "Our own script averages the atoms' charges, and gives any maximum of the density on a bond between two like atoms of a non-metal or metalloid to those atoms.", "The values leave out spin–orbit coupling.", "The remaining notes are on the crystal's structure and ground state.", "A partly filled 5f shell has several states in r²SCAN, and a calculation can end in one that is up to 0.1 eV per atom above the lowest, with another gap and another ranking of the magnetic orders.", "The ground state's moments on uranium are the spins alone, without the orbital moments that spin–orbit coupling brings. The real moments on uranium, and their order, may be quite different, or they may vanish.", "r²SCAN puts the filled 5f levels of uranium too high and the empty ones too low, so the real gap may be much wider than r²SCAN's.", "With spin–orbit coupling a gap in r²SCAN is usually too narrow, so it needn't be nearer the real one than the gap without.", "r²SCAN can choose the wrong magnetic order, or give one to a crystal that really has none."], "values": {"mean_charges_e": {"Li": 0.9, "U": 2.18, "S": -1.34}, "charges_of_unlike_sites_e": {"S1": -1.25, "S2": -1.39, "S3": -1.33}, "mean_basin_volumes_Å3": {"Li": 4.0, "U": 17.8, "S": 34.9}}, "structure": {"cell": {"a": 12.111, "b": 5.259, "c": 7.362, "beta": 109.87}, "sites": [["Li", "2a", 0, 0, 0], ["Li", "4i", 0.3054, 0, 0.177], ["Li", "4i", 0.3099, 0, 0.6334], ["U", "2c", 0, 0, 0.5], ["S", "2d", 0, 0.5, 0.5], ["S", "4i", 0.1503, 0, 0.3191], ["S", "4i", 0.1683, 0, 0.8279]], "relaxed_in": "r²SCAN", "starting_structure": "a calculated one from the Alexandria database"}, "ground_state": {"method": "r²SCAN", "program": "our DFT code", "energy_above_hull_meV_per_atom": 29, "magnetic_order": "antiferromagnetic"}, "notes_on_the_results": {"notes": ["The basins leave out 4% of the cell, where the density is under 0.001 electrons per bohr³."]}, "run_times": {"this_property": ["Our DFT code, r²SCAN single point with Bader charges (22 atoms, 120 k-points, spin-polarised): 53 s on 16 vCPUs (Intel Xeon)."]}}